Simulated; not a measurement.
{"reaction": "SCl → S + Cl", "what": "Loss of Cl from sulfur monochloride as a radical, in the gas", "about": "Each species is calculated as one uncharged molecule in vacuum, in its lowest form found, whatever its form in a real solid, liquid or vapour. Molecules are chosen to fill series, and some have never been made.", "series": ["Loss of Cl from MCl as a radical, in the gas", "Loss of X from SX as a radical, in the gas"], "method": {"program": "The DFT code, in Gaussian basis sets, with all electrons and scalar relativity (X2C).", "structures": "Shapes, conformers and spins were searched with the learned potential OrbMol-v2. The lowest few of each spin were then relaxed in PBE0-D3(BJ), which also gave the harmonic vibrations. That used x2c-TZVPPall on C and H, and the energies' basis on other atoms.", "energies": "Single points on those structures, each with a search for lower electronic states, in x2c-TZVPPall (quadruple zeta from K on) with added diffuse functions, and with no counterpoise correction. Open shells are unrestricted, and so is a singlet where that lowers it. Each species has the spin that is lowest in ωB97M-V, which is the main method. ωB97M(2) is a double hybrid.", "CCSD(T)": "On restricted Hartree–Fock orbitals, in x2c-TZVPPall, plus MP2's change on going to x2c-QZVPPall with added diffuse functions. Hf to Hg instead have cc-pwCVTZ-PP and cc-pwCVQZ-PP, with core potentials. The valence is correlated, with any shells just under it, and the rest is frozen. It isn't extrapolated to a complete basis.", "thermal_terms": "An ideal gas at 1 bar, of rigid rotors with PBE0-D3(BJ)'s unscaled harmonic vibrations. The entropy of modes under about 100 cm⁻¹ is damped by Grimme's formula. Only one conformer counts, so entropies and free energies of floppy molecules are rough. All the methods share these terms, and the spin–orbit shift.", "charges_and_bond_orders": "Intrinsic charges and spin populations come from the DFT code's own form of intrinsic atomic orbitals, and bond orders are Wiberg–Mayer indices in similar orbitals.", "spin_orbit_coupling": "Only degenerate radicals' first-order lowering is counted, from their PBE0 orbitals, or for a free atom from the DFT code's built-in PBE atom."}, "check_against_measurements": "This reaction counts as unchecked, as the check had too few cases like it. On 36 measured main-group bond enthalpies (nearly all to H, halogens or alkyls, and none of them to Ga or In), ωB97M-V is off by a mean of 10 kJ/mol (3.1%), and passes the marks that were set beforehand.", "check_of_the_search": "Of 139 random reactions that were searched again, with 2.5 times the effort and other random starts, 0 of 263 species and 2 of 32 saddles came out over 4 kJ/mol lower. The largest fall in a barrier was 41 kJ/mol (13%). The reaction enthalpies moved by a mean of 0.1 kJ/mol (0.04%). That leaves out 1 whose repeat hadn't ended.", "products_less_reactants": {"enthalpy_at_298_K_kJ_per_mol": {"ωB97M-V": 292.0, "PBE0-D3(BJ)": 295.1, "r²SCAN-D4": 298.2, "ωB97M(2)": 277.5, "CCSD(T)": 267.8}, "agreement": "The 5 values agree on its sign. They span 30 kJ/mol, or 10% of ωB97M-V's.", "its_parts_kJ_per_mol": {"ωB97M-V electronic energy": 295.6, "spin–orbit shift": -3.3, "PBE0-D3(BJ) zero-point energy": -3.6, "heating to 298 K": 3.3}, "PBE0-D3(BJ)_entropy_at_298_K_J_per_mol_K": 97, "ωB97M-V_Gibbs_energy_at_1_bar_kJ_per_mol": {"298 K": 263, "500 K": 243, "700 K": 222}, "D3(BJ)_dispersion's_part_of_PBE0's_value_kJ_per_mol": 2.7}, "the_broken_bond_in_PBE0-D3(BJ)": {"ligand": "Cl", "distances_Å": {"S–Cl": 1.97}, "bond_order": 1.23, "relaxed_force_constant_N_per_m": 351, "ligand's_intrinsic_charge_e": -0.04, "ligand's_Bader_charge_e": -0.22, "electronic_energy_to_part_the_unrelaxed_fragments_kJ_per_mol": 298, "their_relaxation_afterwards_kJ_per_mol": {"the rest": 0, "the ligand": 0}}, "ceilings_on_the_rate": {"method": "A rough ceiling, as no path was searched: the equilibrium constant, times the rate at which the two products would rejoin if every collision of hard spheres 5 Å across did so, and at most kT/h. A barrier to rejoining, a change of spin or the need to line up makes the real rate lower, perhaps by powers of ten. It's the forward rate alone, in the high-pressure limit, so a small molecule at a reactor's pressure can be far slower, and a surface far faster. The rates aren't checked against measurements, and an error of 10 kJ/mol changes one 8-fold at 300 °C. The methods share their entropies, whose error can be tenfold too, and isn't in the spread.", "200 °C": {"log10_of_the_rate_per_s": {"ωB97M-V": -17.1, "PBE0-D3(BJ)": -17.5, "r²SCAN-D4": -17.8, "ωB97M(2)": -15.6, "CCSD(T)": -14.5}, "spread_across_methods_in_powers_of_ten": 3.4, "in_ωB97M-V": {"set_by": "the products' parting", "ΔH_kJ_per_mol": 293, "log10_of_the_prefactor_of_exp(−ΔH/RT)_per_s": 15.2}}, "300 °C": {"log10_of_the_rate_per_s": {"ωB97M-V": -11.5, "PBE0-D3(BJ)": -11.8, "r²SCAN-D4": -12.1, "ωB97M(2)": -10.2, "CCSD(T)": -9.3}, "spread_across_methods_in_powers_of_ten": 2.8, "in_ωB97M-V": {"set_by": "the products' parting", "ΔH_kJ_per_mol": 294, "log10_of_the_prefactor_of_exp(−ΔH/RT)_per_s": 15.3}}, "400 °C": {"log10_of_the_rate_per_s": {"ωB97M-V": -7.6, "PBE0-D3(BJ)": -7.8, "r²SCAN-D4": -8.1, "ωB97M(2)": -6.5, "CCSD(T)": -5.7}, "spread_across_methods_in_powers_of_ten": 2.4, "in_ωB97M-V": {"set_by": "the products' parting", "ΔH_kJ_per_mol": 295, "log10_of_the_prefactor_of_exp(−ΔH/RT)_per_s": 15.3}}}, "species": [{"species": "SCl", "name": "sulfur monochloride", "formula": "ClS", "spin": "doublet", "⟨S²⟩_in_ωB97M-V": 0.753, "starts_relaxed": {"by the learned potential": 8, "by DFT, until clearly higher": 1}, "in_PBE0-D3(BJ)": {"bonds_to_the_centre": [{"ligand": "Cl", "count": 1, "distances_Å": {"S–Cl": 1.97}, "bond_order": 1.23, "relaxed_force_constant_N_per_m": 351, "ligand's_intrinsic_charge_e": -0.04}], "centre's_charge_e": {"intrinsic": 0.04, "Bader": 0.22}, "centre's_intrinsic_spin_population": 0.85, "dipole_moment_D": 0.02, "highest_filled_level_eV": -7.04, "orbital_gap_eV": 2.58, "zero_point_energy_kJ_per_mol": 3.6, "entropy_at_298_K_J_per_mol_K": 236, "strongest_harmonic_infrared_bands_[cm⁻¹,km/mol]": [[595, 23]], "atoms_Å": "S 0.000 0.000 0.000; Cl -0.143 0.444 1.914"}}, {"species": "S", "name": "sulfur atom", "formula": "S", "spin": "triplet", "⟨S²⟩_in_ωB97M-V": 2.003, "spins_tried": ["singlet", "triplet"], "electronic_energies_of_other_low_spins_over_this_one_kJ_per_mol": {"broken-symmetry singlet (a mixture of spins, with ⟨S²⟩ = 1.01 in ωB97M-V)": {"ωB97M-V": 44.8, "PBE0-D3(BJ)": 38.7, "r²SCAN-D4": 33.2, "ωB97M(2)": 51.6}}, "in_PBE0-D3(BJ)": {"centre's_intrinsic_spin_population": 2.0, "dipole_moment_D": 0.0, "highest_filled_level_eV": -7.4, "orbital_gap_eV": 3.05, "zero_point_energy_kJ_per_mol": 0.0, "entropy_at_298_K_J_per_mol_K": 168, "atoms_Å": "S 0.000 0.000 0.000"}}, {"species": "Cl", "name": "chlorine atom", "formula": "Cl", "smiles": "[Cl]", "spin": "doublet", "⟨S²⟩_in_ωB97M-V": 0.752}], "run_times": ["search over shapes, conformers and spins, with the learned potential OrbMol-v2 (2 atoms): 10 s on 4 vCPUs (AMD EPYC).", "PBE0-D3(BJ) relaxations and vibrations, in the DFT code, 3 runs (1 to 2 atoms): 5 to 22 s each on 4 vCPUs (AMD EPYC, Intel Xeon).", "single points in four functionals, with PBE0's charges and bond orders, in the DFT code, 4 runs (1 to 2 atoms): 7 to 22 s each on 4 vCPUs (AMD EPYC, Intel Xeon).", "CCSD(T) in a triple-zeta basis, and MP2 in a quadruple-zeta one, in the DFT code, 3 runs (1 to 2 atoms): 4 to 8 s each on 4 vCPUs (AMD EPYC).", "PBE0-D3(BJ) single points of the two unrelaxed fragments, in the DFT code (1 atoms): 4 s on 4 vCPUs (AMD EPYC)."]}